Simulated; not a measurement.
{"formula": "SrGe", "space_group": "Cmcm", "property": "Seebeck coefficient against doping and temperature", "of": {"carriers": "holes"}, "method": {"name": "Boltzmann equation at a constant relaxation time, on HSE06's bands with spin–orbit coupling, as our own script fitted them to its levels and r²SCAN's", "program": "The DFT code and BoltzTraP2 26.3.1", "known_error": "In our tests on five undoped semimetals at 300 K, it had the wrong sign in two, and missed the measured coefficients by 8 to 79 μV/K, while it gave another, Fe₂VAl, a false gap of about 1 eV. In later tests with the DFT code on ScAs and WSi₂, whose bands overlap by over 1 eV, it had the right signs, and missed their small coefficients by up to 7 μV/K. Our only test on a doped crystal whose bands overlap by over 0.1 eV in r²SCAN was Cu₃SbSe₄, which is really a semiconductor, and there it missed measured coefficients by up to 370 μV/K."}, "notes": ["Each mass is that of one parabolic band with as many holes and the same conductivity or Seebeck coefficient. Those are of the holes alone, and count the undoped crystal's own among them.", "The values without an axis are for grains of all orientations side by side.", "While one sign of carrier conducts, the coefficient depends on how the relaxation time changes with energy, and not on its length. The second set of values has scattering in proportion to the density of states, which in doped crystals missed measurements by more, nearly always falling short, and sometimes had the wrong sign. Among undoped semimetals it had the measured sign in CoSi, NbP, NbAs, TaAs and ScAs, but on r²SCAN's bands not in Fe₂VAl.", "Doping only moves the Fermi level in the static crystal's bands, which is crude at 10²¹ per cm³. Phonon drag and polarons are left out, and whether the crystal can be so doped or so heated isn't calculated."], "caution": "Some of these results are doubtful; see the notes after them.", "values": {"seebeck_coefficient_microvolt_per_K": null}, "structure": {"cell": {"a": 4.829, "b": 11.385, "c": 4.19}, "sites": [["Sr", "4c", 0, 0.1364, 0.25], ["Ge", "4c", 0, 0.4297, 0.25]], "relaxed_in": "r²SCAN", "starting_structure": "a measured one from the Crystallography Open Database"}, "ground_state": {"method": "r²SCAN", "program": "dft", "energy_above_hull_meV_per_atom": 0, "magnetic_order": "none"}, "notes_on_the_results": {"notes": ["The interpolation puts a band edge 45 meV beyond every calculated level, which is more than our check allows. So the figures are only a guide, and aren't counted as this crystal's values.", "The bands are r²SCAN's, corrected by a fit to HSE06's own levels at 83 k-points. Near the edges the fit misses a point that is left out of it by about 6 meV, on average.", "The bands have an overlap of 0.81 eV, against an overlap of 0.73 eV in r²SCAN with spin–orbit coupling. A narrow gap or an overlap can change much with the method, and these results with it.", "Within 0.3 eV of their top, the valence bands have maxima at a point near k = (0, 0.5, 0.14) (4 valleys), at a point near k = (0, 0.29, 0.12) (4 valleys, 0.01 eV lower), at a point near k = (0.11, 0.99, 0.12) (4 valleys, 0.08 eV lower) and at a point near k = (0, 0.88, 0.18) (2 valleys, 0.13 eV lower). Here k is in the reciprocal axes of the conventional cell. Valleys with a barrier of under 15 meV between them count as one.", "BoltzTraP2 interpolated the bands from 832 k-points that symmetry leaves distinct, and misses further points in and around the overlap by about 5 meV.", "If the real crystal has a gap, even HSE06 may leave it too narrow or closed, since the structure was relaxed without one, which can move the bonds that set it.", "The undoped crystal's own electrons and holes change the coefficient by 10 μV/K or more up to 10²¹ per cm³ at 300 K, up to 10²¹ at 600 K and up to 10²¹ at 900 K, and the second set's often at heavier doping and lower temperature too. Those values, of which some even have their sign reversed, hang on the overlap, and on giving electrons and holes the same relaxation time.", "The undoped values hang on the overlap, and the coefficient above all on the assumption that electrons and holes have the same relaxation time. At 300, 600 and 900 K the two sets disagree even in its sign, so the bands alone don't settle it.", "No doping that was calculated gives the coefficient the carriers' own sign, so they have no power factor.", "The remaining notes are on the crystal's structure and ground state.", "Learned potentials relaxed some other structures of this formula and put them higher, and DFT didn't calculate them, so one may still be lower."]}, "run_times": {"this_property": ["r²SCAN+SOC single point with band energies, 10 runs (4 atoms, 448 k-points): from 8 s (bands at 43 k-points) to 20 s (bands at 250 k-points) on 16 vCPUs (AMD EPYC), summing to 2.2 min.", "Gaussian-process model of a hybrid's correction to the bands, 4 runs: 2 s each on 4 vCPUs (AMD EPYC), summing to 8 s.", "HSE06+SOC single point with band energies, 3 runs (4 atoms, 75 k-points, light settings): from 4.2 min (bands at 20 k-points) to 6.2 min (bands at 25 k-points) on 16 vCPUs (AMD EPYC), summing to 15 min.", "BoltzTraP2, band interpolation and Boltzmann transport (4 atoms, 5 bands, 832 irreducible k-points): 40 s on 4 vCPUs (AMD EPYC).", "BoltzTraP2, band interpolation and search for valleys (4 atoms, 5 bands, 832 irreducible k-points): 33 s on 4 vCPUs (AMD EPYC).", "Together these used 4.7 vCPU-hours."]}}